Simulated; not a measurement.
{"formula": "RbMnHP3O10", "space_group": "C2/c", "property": "relaxed structure and formation energy", "method": {"name": "r²SCAN+U (U = 1.7 eV on Mn)", "program": "dft", "known_error": "On oxides and halides with a U in our tests, it missed measured formation enthalpies by 0.03 eV per atom and volumes by 1% on average. Its competing phases and elements may have used any of our builds. Put on one zero, their energies agreed within 0.13 meV per atom in nine of ten, but about one magnetic run in fifty ended in another state."}, "notes": ["A learned potential took the relaxation's first steps, and DFT finished it. No distortion of lower symmetry was looked for, except any that an order of spins or orbitals brings, so the crystal may be unstable against one.", "The hull is built from a list of measured and predicted phases of these elements, in the same method. Most of those were relaxed by a learned potential and then loosely by DFT, which in a few left the potential's cell as it was.", "The energies of the metals with a U, and of O₂, F₂ and Cl₂, each have a shift that is fitted to measured formation enthalpies.", "A label such as P1 counts that element's sites, in the structure's order.", "The formation energy is relative to bcc Rb, Mn's fitted energy, H₂ molecules, black P (measured enthalpies usually start from red P or else from white P, which lies higher) and O₂'s fitted energy.", "In our tests on oxides, the gap in r²SCAN with a U missed measured ones by 0.5 eV on average, and was about as often too wide as too narrow.", "r²SCAN+U can choose the wrong magnetic order, or give one to a crystal that really has none."], "caution": "Some of these results are doubtful; see the notes after them.", "values": {"formation_energy_eV_per_atom": -2.321, "energy_above_hull_meV_per_atom": 0, "band_gap_eV": 1.0, "gap_is_direct": false, "least_direct_gap_eV": 1.01, "density_g_per_cm3": 2.97, "volume_Å3_per_atom": 13.79, "magnetic_order": "ferromagnetic", "kind_of_order_is_decided_in_this_method": false, "net_moment_μB_per_formula_unit": 4.0, "dimensions_of_bonding": 3, "is_polar": false, "nearest_neighbours_Å": {"H–O": 1.19, "P–O": 1.49, "Mn–O": 1.92, "Rb–O": 2.94}, "neighbours": {"Rb": "10 O at 2.94 to 3.60 Å [4 more O at 4.00 to 4.06 Å]", "Mn": "6 O (2 at 1.92, 2 at 1.94 and 2 at 2.16 Å) [MnO₆ octahedron, uneven bonds, angles 85 to 95°]", "H": "2 O at 1.19 Å (180° apart)", "P1 and P2": "4 O at 1.49 to 1.60 Å", "O1 and O5": "1 P at 1.49 to 1.51 Å, 1 Mn at 1.94 to 2.16 Å (P–O–Mn 130 to 146°) and 1 Rb at 3.10 to 3.11 Å", "O2": "2 P at 1.60 Å (131° apart)", "O3": "1 H at 1.19 Å, 1 P at 1.52 Å and 1 Rb at 2.94 Å", "O4": "1 P at 1.53 Å, 1 Mn at 1.92 Å (P–O–Mn 133°) and 2 Rb at 3.33 and 3.60 Å"}, "shortest_distances_of_other_pairs_Å": {"Rb–P": 3.58}, "lowest_mixture_of_other_formulas": [{"formula": "RbMnP4O12", "space_group": "P2_1", "share_of_atoms": 0.375, "formation_energy_eV_per_atom": -2.404, "structure_is_by_analogy": true}, {"formula": "RbMnP2O7", "space_group": "P2_1/c", "share_of_atoms": 0.344, "formation_energy_eV_per_atom": -2.458, "structure_is_from": "the Materials Project"}, {"formula": "RbH5P2O8", "space_group": "C2/c", "share_of_atoms": 0.167, "formation_energy_eV_per_atom": -1.87, "structure_is_from": "the Materials Project"}, {"formula": "MnHP2O7", "space_group": "P2_1/c", "share_of_atoms": 0.115, "formation_energy_eV_per_atom": -2.2, "structure_is_from": "the Materials Project"}], "energy_above_that_mixture_meV_per_atom": -11}, "structure": {"cell": {"a": 12.243, "b": 8.357, "c": 9.127, "beta": 109.05}, "sites": [["Rb", "4e", 0, 0.0572, 0.25], ["Mn", "4c", 0.25, 0.25, 0], ["H", "4d", 0.25, 0.25, 0.5], ["P", "4e", 0, 0.6292, 0.25], ["P", "8f", 0.2067, 0.4368, 0.2942], ["O", "8f", 0.066, 0.2801, 0.892], ["O", "8f", 0.0839, 0.488, 0.6984], ["O", "8f", 0.179, 0.2995, 0.3855], ["O", "8f", 0.2168, 0.0662, 0.1047], ["O", "8f", 0.2383, 0.1122, 0.8247]], "relaxed_in": "r²SCAN+U (U = 1.7 eV on Mn)", "before_relaxation": {"source": "a calculated one from the Materials Project", "space_group": "C2/c", "cell": {"a": 12.409, "b": 8.482, "c": 9.267, "beta": 109.48}, "sites": [["Rb", "4e", 0, 0.0615, 0.25], ["Mn", "4c", 0.25, 0.25, 0], ["H", "4d", 0.25, 0.25, 0.5], ["P", "4e", 0, 0.63, 0.25], ["P", "8f", 0.2063, 0.4381, 0.2939], ["O", "8f", 0.0667, 0.2792, 0.8909], ["O", "8f", 0.083, 0.4874, 0.6988], ["O", "8f", 0.1801, 0.3016, 0.3856], ["O", "8f", 0.2168, 0.0671, 0.1059], ["O", "8f", 0.2402, 0.1094, 0.8253]]}}, "notes_on_the_results": {"notes": ["Another state ties with parallel spins, which are shown by convention.", "Through its 6 O, Mn shares corners with 6 P. Through its 4 O, P1 shares corners with 2 Mn and 2 P (P–O–P 131°). Through its 4 O, P2 shares corners with 2 Mn and 1 P (P–O–P 131°). That count leaves out Rb.", "Another structure of this formula, one from the Materials Project in space group C2, is level with the crystal, and has nearly the same volume.", "The relaxed crystal is itself among the listed phases, one from the Materials Project, and the Materials Project or the COD lists a sample in its space group.", "The magnetic order is undecided, since the lowest states are too close to rank with confidence.", "Occupations of the d shells' natural orbitals, out of 1 for each spin, with U = 1.7 eV on Mn: Mn, majority 1.00, 0.99 × 2, 0.98, 0.40 and minority 0.22, 0.14, 0.09, 0.05 × 2.", "The electrons with a U may settle in several states, and this is the lowest that a search found in this cell.", "The band gap is indirect, from Γ to the zone-boundary point k = (1, 0, 0). Both edges of the gap belong to the majority spin. The least direct gap within one spin lies at Γ. Here k is in the reciprocal axes of the conventional cell."]}, "run_times": {"relaxation_and_ground_state": ["The learned potential PET-OMat, first guess at the structure, which DFT may not use (32 atoms): 12 s on 4 vCPUs (AMD EPYC).", "r²SCAN+U single point, 15 runs (spin-polarised): from 12 s (32 atoms, 24 k-points) to 82 s (128 atoms, 16 k-points, light settings) on 16 vCPUs (AMD EPYC), summing to 7.0 min.", "r²SCAN+U single point, 2 runs (32 atoms, 16 k-points, spin-polarised, light settings): 25 to 31 s each on 4 vCPUs (AMD EPYC).", "r²SCAN+U search for the lowest filling of the orbitals, 2 runs (32 atoms, 9 k-points, spin-polarised, light settings): 29 to 30 s each on 4 vCPUs (AMD EPYC).", "r²SCAN+U relaxation (32 atoms, 48 k-points, spin-polarised, 8 steps): 43 s on 16 vCPUs (AMD EPYC).", "r²SCAN+U single point with band energies, 3 runs (32 atoms, 96 k-points, spin-polarised): from 28 s (bands at 17 k-points) to 66 s (bands at 121 k-points) on 16 vCPUs (AMD EPYC), summing to 2.3 min.", "Together these used 2.8 vCPU-hours."]}}